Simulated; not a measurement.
{"formula": "Li4TcO4", "space_group": "P-1", "property": "magnetic ordering temperature, exchange couplings and magnons", "method": {"name": "r²SCAN linear response, with a classical Monte Carlo", "program": "The DFT code and UppASD 6.0.2", "known_error": "On insulators it came within a fifth of the measured ordering temperature for 10 of 16 in our first test, but within a quarter for only 3 of 11 in a second, where it gave 0.5 to 5 times the measured one."}, "notes": ["These values belong to the calculated collinear order, which may well not be the real one, and another order would have others.", "The spins are turned slightly, with all the electrons free to relax, and the energy is mapped on E = −Σ J e·e over pairs of unit vectors, so a positive J favours parallel spins.", "The response is on a k-mesh of 72 points, with 372 empty bands and a smearing of 0.05 eV.", "The model leaves out anisotropy, which can hold a collinear order against a small gain.", "The Curie–Weiss temperature is much rougher than an ordering temperature, and can have the wrong sign where couplings compete.", "A coupling's neighbours are the number of such pairs that an atom of its first site has, on average.", "With the same couplings, quantum spins S would have mean-field and Curie–Weiss temperatures (S + 1)/S times as large as these classical ones.", "An element's sites are numbered as they come in the structure.", "The remaining notes are on the crystal's structure and ground state.", "r²SCAN can choose the wrong magnetic order, or give one to a crystal that really has none."], "caution": "Some of these results are doubtful; see the notes after them.", "structure": {"cell": {"a": 5.249, "b": 5.707, "c": 6.243, "alpha": 76.81, "beta": 77.63, "gamma": 72.87}, "sites": [["Li", "2i", 0.0879, 0.1583, 0.3102], ["Li", "2i", 0.1096, 0.6514, 0.3167], ["Li", "2i", 0.3872, 0.931, 0.8976], ["Li", "2i", 0.3957, 0.4319, 0.8835], ["Tc", "2i", 0.4985, 0.2254, 0.4997], ["O", "2i", 0.2028, 0.0461, 0.6314], ["O", "2i", 0.2419, 0.5431, 0.6103], ["O", "2i", 0.3615, 0.3555, 0.2058], ["O", "2i", 0.3664, 0.8647, 0.2093]], "relaxed_in": "r²SCAN", "starting_structure": "a calculated one from the Alexandria database"}, "values": {"neel_temperature_K": null, "mean_field_temperature_K": null, "curie_weiss_temperature_K": -950, "model_keeps_the_order": false, "magnon_bandwidth_meV": null, "mean_spins_with_what_they_induce_μB": {"Tc": 2.16}, "chief_couplings": [{"pair": "Tc–Tc", "distance_Å": 2.57, "neighbours": 1, "spins": "opposed", "J_meV": -234.1}, {"pair": "Tc–Tc", "distance_Å": 3.14, "neighbours": 1, "spins": "parallel", "J_meV": -9.1}, {"pair": "Tc–Tc", "distance_Å": 5.25, "neighbours": 2, "spins": "parallel", "J_meV": 0.6}, {"pair": "Tc–Tc", "distance_Å": 5.25, "neighbours": 1, "spins": "parallel", "J_meV": 0.3}, {"pair": "Tc–Tc", "distance_Å": 5.71, "neighbours": 2, "spins": "opposed", "J_meV": -2.6}, {"pair": "Tc–Tc", "distance_Å": 6.24, "neighbours": 2, "spins": "opposed", "J_meV": 0.05}]}, "ground_state": {"method": "r²SCAN", "program": "dft", "energy_above_hull_meV_per_atom": 22, "magnetic_order": "antiferromagnetic"}, "notes_on_the_results": {"notes": ["In this calculation it is an insulator. The moments on O4 (0.12 μB) and O3 (0.12 μB) count as induced, and not as spins.", "All of one atom's couplings add up to: Tc +231 meV. In such a sum each counts as positive where it favours this order. The model fades them out between 7 and 14 Å, and each sum is of the faded ones, though the chief couplings are given whole. In the model, parallel spins lie 238 meV per spin above this order, with the structure held.", "Cooled in UppASD, the model ends in a spiral or canted state, 3.9 meV per spin below this order. That gain is 3.2% of the cooled state's energy. In that state the Tc–Tc pairs at 3.14 Å that are parallel in this order have a mean cosine of −1.00, and the Tc–Tc pairs at 5.71 Å that are opposed in this order have a mean cosine of +1.00.", "In a classical Monte Carlo (UppASD) it is disordered even at a twenty-fifth of the 922 K of mean field, so no ordering temperature or magnons are given. Its couplings of over a twentieth of the strongest join the spins only into small groups.", "The remaining notes are on the crystal's structure and ground state.", "The crystal's relaxation began in space group C2/m with 9 atoms in the primitive cell, and didn't keep that symmetry.", "Without a U, the gap in r²SCAN of a compound with moments on an open d shell can be several times too narrow."]}, "run_times": {"this_property": ["r²SCAN single point (36 atoms, 54 k-points, spin-polarised, light settings): 12 s on 16 vCPUs (Intel Xeon).", "r²SCAN single point with exchange couplings (36 atoms, 72 k-points, spin-polarised): 31 min on 16 vCPUs (Intel Xeon).", "UppASD, classical Heisenberg Monte Carlo temperature scan with the model's ground state (4 spins and 270 couplings per cell, supercells of some thousands of spins): 10 s on 16 vCPUs (AMD EPYC).", "Together these used 8.3 vCPU-hours."]}}